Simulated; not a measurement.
{"formula": "Ag2Sb3S6", "space_group": "C2/m", "property": "Bader charges", "method": {"name": "r²SCAN, with Bader's analysis of the density", "program": "our DFT code", "known_error": "In our tests on over 100 crystals, our DFT code's and VASP's mean charges of an element differed by 0.01 e in the median, and by about 0.3 e at most, in perchlorates, where our DFT code's match a calculation with all the electrons."}, "notes": ["A Bader charge is not an oxidation state: in a salt it's usually smaller, and in an alloy it also counts how the atoms share the space.", "Our own script averages the atoms' charges, and gives any maximum of the density on a bond between two like atoms of a non-metal or metalloid to those atoms.", "Electrons between the atoms, as in an electride, count as an atom's unless the density has a maximum there.", "The values leave out spin–orbit coupling."], "structure": {"cell": {"a": 6.756, "b": 11.641, "c": 6.748, "beta": 110.88}, "sites": [["Ag", "4g", 0, 0.1657, 0], ["Sb", "2c", 0, 0, 0.5], ["Sb", "4h", 0, 0.3325, 0.5], ["S", "4i", 0.2342, 0, 0.2455], ["S", "8j", 0.2497, 0.1718, 0.7449]], "relaxed_in": "r²SCAN", "starting_structure": "a calculated one from the Alexandria database"}, "values": {"mean_charges_e": {"Ag": 0.51, "Sb": 1.29, "S": -0.81}, "mean_basin_volumes_Å3": {"Ag": 18.2, "Sb": 19.5, "S": 25.4}}, "ground_state": {"method": "r²SCAN", "program": "our DFT code", "energy_above_hull_meV_per_atom": 63, "magnetic_order": "none"}, "run_times": {"this_property": ["Our DFT code, r²SCAN single point with Bader charges (11 atoms, 360 k-points): 13 s on 16 vCPUs (AMD EPYC)."]}}